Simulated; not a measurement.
{"formula": "ScPd5Ag2", "space_group": "I4/mmm", "property": "optical response and colour of a metal", "method": {"name": "r²SCAN", "program": "dft", "known_error": "In our tests on 21 metals, its reflectance near 633 nm missed the measured one by 4 percentage points in the median, but by 19 to 28 in copper, TiN and AuAl₂, and in an earlier test by 38 in VN."}, "notes": ["The spectrum is that of independent particles, without local fields or spin–orbit coupling. The free electrons' damping isn't calculated, but taken as 0.1 eV. The transitions between bands are smeared by 0.1 eV, and their lifetimes, which would smooth peaks and dips, are left out.", "A reflectance is a flat surface's at normal incidence, and the colour is that of its mirror reflection in daylight. They and ε are means over polarisations. The film is free-standing and has that mean ε, and the sunlight is AM1.5G. The sphere is far smaller than the wavelength, and a value for a range is a mean over photon energy. The dip is the lowest clear local minimum from 390 to 750 nm, and its place is only rough.", "r²SCAN puts the filled d bands of Ag too high, so any transitions from them begin too low, in a true metal by some tenths of an eV.", "The lowest plasmon is taken as the first energy at which ε₁ rises through zero with an ε₂ under 2, or under 5 if that zero is sharp. The strongest peak of energy loss can lie far higher. Over 8 eV ε₁ often grazes zero, so the plasmon can be many eV wide, and another zero could have counted. Its energy hasn't been tested against measurement."], "values": {"unscreened_plasma_energy_of_free_electrons_eV": 4.17, "least_unscreened_plasma_energy_over_polarisations_eV": 4.02, "polarisation_of_plasmon_and_onset": "none, as they are those of the mean ε", "lowest_plasmon_eV": 8.06, "interband_onset_eV": null, "reflectance_percent": {"450 nm": 60, "550 nm": 57, "633 nm": 57, "650 nm": 57}, "permittivity_at_633_nm": {"ε1": -1.4, "ε2": 24}, "dip_in_reflectance": {"wavelength_nm": 500, "reflectance_percent": 55}, "interband_ε2": {"0.5 eV": 33, "0.75 eV": 48, "1 eV": 48, "1.25 eV": 31, "1.5 eV": 26, "2 eV": 24, "3 eV": 13, "5 eV": 5.8}, "plasmonic_quality_−ε1/ε2_at_633_nm": 0.06, "colour_CIELAB": {"L*": 80, "a*": 2, "b*": -1, "C*": 3}, "sunlight_absorbed_by_an_opaque_piece_percent": 39, "daylight_through_a_10_nm_film_percent": 21, "width_of_hyperbolic_range_eV": 0.0, "absorption_of_a_small_sphere_in_water_um2_per_um3": {"400 to 700 nm": 14, "700 to 1350 nm": 4.7}, "mean_interband_ε2_from_800_to_2500_nm": 39}, "structure": {"cell": {"a": 4.027, "c": 15.673}, "sites": [["Sc", "2a", 0, 0, 0], ["Pd", "2b", 0, 0, 0.5], ["Pd", "8g", 0, 0.5, 0.1224], ["Ag", "4e", 0, 0, 0.2505]], "relaxed_in": "r²SCAN", "starting_structure": "a calculated one from the Alexandria database"}, "ground_state": {"method": "r²SCAN", "program": "dft", "energy_above_hull_meV_per_atom": 0, "magnetic_order": "none"}, "notes_on_the_results": {"notes": ["The free electrons' plasma energy is 4.17 eV (4.2 across c and 4.0 along c). The mean ε₁ first rises through zero at 0.60 eV, but with an ε₂ of 48 that is too damped to count as a plasmon. The lowest zero that is sharp, or has little loss, is the plasmon at 8.06 eV.", "Up to 8 eV, the mean ε₂ of the transitions between bands has a local peak of 57 at 0.9 eV. It is already over 1 at 0.3 eV, the lowest energy that is looked at, so no onset is given. A clear window, in which it stays under 1 just above the plasmon, is looked for only where the plasmon lies under 5 eV.", "At 633 nm, depending on the polarisation, it reflects 56% across c and 60% along c, a contrast of 4 points.", "The absorption of a small sphere of it in water has no strong, clear peak between 0.5 and 5 eV, but rises to 93 μm² per μm³ by 5 eV. The sphere's plasmon needs ε₁ near −3.5 and a small ε₂.", "From 1.50 eV to 1.66 eV, ε₁ is negative for one polarisation and positive for another, and that is the widest of several such stretches. But to count as hyperbolic it has to be larger in size than ε₂ in both, and no such range is 0.05 eV wide. Within that stretch it comes nearest at 1.60 eV, where ε is −2.5 + 23i across c and 2.2 + 31i along c."]}, "run_times": {"this_property": ["r²SCAN single point with independent-particle optics (8 atoms, 512 k-points, 139 bands, k·p interpolation between the k-points): 2.5 min on 4 vCPUs (AMD EPYC)."]}}